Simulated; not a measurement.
{"formula": "NaAg2AsO4", "space_group": "I-42m", "property": "orbital make-up of the electronic states", "method": {"name": "r²SCAN, with Löwdin's projections of the states", "program": "our DFT code", "known_error": "In our tests on 61 crystals, our DFT code and VASP agreed within 0.05 eV on a centre and 1 point on a share nine times in ten, but another choice of orbitals often changes a share by 10 to 60% of itself, and typically moves a centre by 0.1 eV, or by 0.3 for an early metal's d and 0.7 for a metal's p."}, "notes": ["Our DFT code projects the states on free atoms' orbitals, made orthogonal by Löwdin's method, and our own script averages over energy, so counts and shares are approximate.", "A shell's centre is the mean energy of the middle 80% of its filled states, over all its element's atoms, and its marks are the means around their 10% and 90% points. Its count includes its share of the bonds, so a formally empty shell has one too.", "What a shell has below the lowest energy that is counted, as in the 2s bands of N, O and F, is left out, so its count can be short.", "Energies are from the valence-band top, and states are counted down to −12 eV, or −17 for As 4s. A shell may have gaps between its marks, so its centre is a mean and needn't be a level. Weight in a distant band can pull a mark far out, and the centre too.", "The shares of the highest filled and the lowest empty state are means over any states that are degenerate with them. Those within 0.3 eV can differ, since a flatter band nearby can outweigh that state.", "The remaining notes are on the crystal's structure and ground state.", "r²SCAN puts Cu's and Ag's filled d levels too high, so such a compound's gap is typically 0.8 to 1.5 eV too narrow, and can close."], "caution": "Some of these results are doubtful; see the notes after them.", "values": {"filled_shells": {"Ag 4d": {"electrons_per_atom": 9.9, "centre_eV": -1.58, "lower_mark_eV": -3.4, "upper_mark_eV": -0.4}, "As 4s": {"electrons_per_atom": 0.5, "centre_eV": -8.95, "lower_mark_eV": -9.0, "upper_mark_eV": -8.1}, "As 4p": {"electrons_per_atom": 1.2, "centre_eV": -5.41, "lower_mark_eV": -5.7, "upper_mark_eV": -2.7}, "O 2p": {"electrons_per_atom": 5.1, "centre_eV": -3.21, "lower_mark_eV": -6.1, "upper_mark_eV": -0.6}}, "shares_within_0.3_eV_of_the_valence_band_top_percent": {"Ag 4d": 54, "O 2p": 44, "the rest": 2}, "shares_within_0.3_eV_of_the_conduction_band_bottom_percent": {"O 2p": 9, "As 4s": 3, "Ag 4d": 2, "the rest": 86}, "shares_of_the_highest_filled_state_percent": {"O 2p": 50, "Ag 4d": 49, "the rest": 1}, "shares_of_the_lowest_empty_state_percent": {"O 2p": 4, "As 4s": 3, "Ag 4d": 2, "the rest": 91}}, "structure": {"cell": {"a": 4.891, "c": 10.055}, "sites": [["Na", "2a", 0, 0, 0], ["Ag", "4d", 0, 0.5, 0.25], ["As", "2b", 0, 0, 0.5], ["O", "8i", 0.2018, 0.2018, 0.404]], "relaxed_in": "r²SCAN", "starting_structure": "a calculated one, made by putting other elements into a structure from the Materials Project or the Crystallography Open Database and relaxing it with the learned potential PET-OMat"}, "ground_state": {"method": "r²SCAN", "program": "our DFT code", "energy_above_hull_meV_per_atom": 32, "magnetic_order": "none"}, "notes_on_the_results": {"notes": ["The rest of the states lies in shells that aren't named, such as most elements' outer s, or in no orbital, as between the atoms. At the conduction-band bottom it is so large that the named shells are a poor description. Most metals' empty p shells aren't projected on, so their neighbours' counts and shares take in part of that weight."]}, "run_times": {"this_property": ["Our DFT code, r²SCAN single point with density of states (8 atoms, 7×7×7 k-mesh, 13×13×13 k-mesh for the density of states): 19 s on 16 vCPUs (Intel Xeon)."]}}